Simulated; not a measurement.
{"formula": "Tc", "space_group": "P6_3/mmc", "property": "optical response and colour of a metal", "method": {"name": "r²SCAN", "program": "dft", "known_error": "In our tests on 21 metals, its reflectance near 633 nm missed the measured one by 4 percentage points in the median, but by 19 to 28 in copper, TiN and AuAl₂, and in an earlier test by 38 in VN."}, "notes": ["The spectrum is that of independent particles, without local fields or spin–orbit coupling. The free electrons' damping isn't calculated, but taken as 0.1 eV. The transitions between bands are smeared by 0.1 eV, and their lifetimes, which would smooth peaks and dips, are left out.", "A reflectance is a flat surface's at normal incidence, and the colour is that of its mirror reflection in daylight. They and ε are means over polarisations. The film is free-standing and has that mean ε, and the sunlight is AM1.5G. The sphere is far smaller than the wavelength, and a value for a range is a mean over photon energy. The dip is the lowest clear local minimum from 390 to 750 nm, and its place is only rough.", "The lowest plasmon is taken as the first energy at which ε₁ rises through zero with an ε₂ under 2, or under 5 if that zero is sharp. The strongest peak of energy loss can lie far higher. Over 8 eV ε₁ often grazes zero, so the plasmon can be many eV wide, and another zero could have counted. Its energy hasn't been tested against measurement."], "values": {"unscreened_plasma_energy_of_free_electrons_eV": 8.32, "least_unscreened_plasma_energy_over_polarisations_eV": 7.69, "polarisation_of_plasmon_and_onset": "along c", "lowest_plasmon_eV": 11.18, "interband_onset_eV": null, "reflectance_percent": {"450 nm": 64, "550 nm": 64, "633 nm": 66, "650 nm": 66}, "permittivity_at_633_nm": {"ε1": -2.6, "ε2": 39}, "dip_in_reflectance": {"wavelength_nm": 400, "reflectance_percent": 61}, "interband_ε2": {"0.5 eV": 101, "0.75 eV": 76, "1 eV": 49, "1.25 eV": 37, "1.5 eV": 35, "2 eV": 38, "3 eV": 28, "5 eV": 12}, "plasmonic_quality_−ε1/ε2_at_633_nm": 0.07, "colour_CIELAB": {"L*": 84, "a*": 1, "b*": 0, "C*": 1}, "sunlight_absorbed_by_an_opaque_piece_percent": 29, "daylight_through_a_10_nm_film_percent": 10, "width_of_hyperbolic_range_eV": 0.0, "absorption_of_a_small_sphere_in_water_um2_per_um3": {"400 to 700 nm": 7.7, "700 to 1350 nm": 3.0}, "mean_interband_ε2_from_800_to_2500_nm": 57}, "structure": {"cell": {"a": 2.736, "c": 4.38}, "sites": [["Tc", "2c", "1/3", "2/3", 0.25]], "relaxed_in": "r²SCAN", "starting_structure": "a measured one from the Crystallography Open Database"}, "ground_state": {"method": "r²SCAN", "program": "dft", "energy_above_hull_meV_per_atom": 0, "magnetic_order": "none"}, "notes_on_the_results": {"notes": ["The free electrons' plasma energy is 8.32 eV (7.7 across c and 9.5 along c). The plasmon is given for light polarised along c, where the crystal conducts best. With the transitions between bands, the lowest plasmon lies at 11.18 eV, where that polarisation's ε₁ rises through zero and ε₂, with the free electrons' part, is 0.81.", "Up to 8 eV, the mean ε₂ of the transitions between bands has local peaks of 102 at 0.5 eV and 38 at 3.6 eV. For light polarised along c, the ε₂ of the transitions between bands is already over 1 at 0.3 eV, the lowest energy that is looked at, so no onset is given. A clear window, in which it stays under 1 just above the plasmon, is looked for only where the plasmon lies under 5 eV.", "At 633 nm, by axis, ε is 4.5 + 42i across c and −17 + 33i along c. Depending on the polarisation, it reflects 64% across c and 71% along c, a contrast of 8 points by the unrounded values.", "The absorption of a small sphere of it in water has no strong, clear peak between 0.5 and 5 eV, but rises to 27 μm² per μm³ by 5 eV. The sphere's plasmon needs ε₁ near −3.5 and a small ε₂.", "From 1.68 eV to 2.07 eV, ε₁ is negative for one polarisation and positive for another. But to count as hyperbolic it has to be larger in size than ε₂ in both, and no such range is 0.05 eV wide. Within that stretch it comes nearest at 1.88 eV, where ε is 5.1 + 40i across c and −17 + 35i along c."]}, "run_times": {"this_property": ["r²SCAN single point with independent-particle optics (2 atoms, 2,560 k-points, 20 empty bands): 6.6 min on 4 vCPUs (AMD EPYC)."]}}